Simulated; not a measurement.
{"formula": "Ca2CoPtN", "space_group": "P4/mmm", "property": "relaxed structure and formation energy", "method": {"name": "r²SCAN", "program": "our DFT code", "known_error": "On magnetic metals in our tests, it missed measured formation enthalpies by 0.08 eV per atom and volumes by 2% on average. Its competing phases and elements may have used any of our builds. Put on one zero, their energies agreed within 0.13 meV per atom in nine of ten, but about one magnetic run in fifty ended in another state."}, "notes": ["A learned potential took the relaxation's first steps, and DFT finished it. No distortion of lower symmetry was looked for, except any that an order of spins or orbitals brings, so the crystal may be unstable against one.", "The values with spin–orbit coupling rest on a further run, with no atom moved and the spins started along c. All the others leave it out. In our tests on six compounds, our DFT code and VASP differed by 0.01 eV per atom on average in the coupling's effect on the formation energy.", "The hull is built from a list of measured and predicted phases of these elements, in the same method. Most of those were relaxed by a learned potential and then loosely by DFT, which in a few left the potential's cell as it was.", "In our tests the cohesive energies of 22 transition metals missed by 0.4 eV per atom on average, and a compound carries its elements' errors in proportion.", "Our list of phases has no other structure of this formula, so none was compared.", "r²SCAN can give a metal moments that are too large, or that the real one lacks, and can choose the wrong order."], "caution": "Some of these results are doubtful; see the notes after them.", "structure": {"cell": {"a": 4.97, "c": 3.53}, "sites": [["Ca", "2e", 0, 0.5, 0.5], ["Co", "1a", 0, 0, 0], ["Pt", "1c", 0.5, 0.5, 0], ["N", "1b", 0, 0, 0.5]], "relaxed_in": "r²SCAN", "before_relaxation": {"source": "a calculated one from the Alexandria database", "space_group": "P4/mmm", "cell": {"a": 5.029, "c": 3.487}, "sites": [["Ca", "2e", 0, 0.5, 0.5], ["Co", "1a", 0, 0, 0], ["Pt", "1c", 0.5, 0.5, 0], ["N", "1b", 0, 0, 0.5]]}}, "values": {"formation_energy_eV_per_atom": -0.771, "energy_above_hull_meV_per_atom": 43, "cohesive_energy_eV_per_atom": 4.64, "band_gap_eV": 0.0, "states_at_fermi_level_per_eV_per_atom": 0.03, "unenhanced_sommerfeld_coefficient_mJ_per_K2_per_mol_of_atoms": 0.08, "density_g_per_cm3": 6.63, "volume_Å3_per_atom": 17.44, "magnetic_order": "antiferromagnetic", "kind_of_order_is_decided_in_this_method": true, "net_moment_μB_per_formula_unit": 0.0, "formation_energy_with_spin_orbit_eV_per_atom": -0.74, "band_gap_with_spin_orbit_eV": 0.0, "states_at_fermi_level_with_spin_orbit_per_eV_per_atom": 0.02, "dimensions_of_bonding": 3, "is_polar": false, "nearest_neighbours_Å": {"Co–N": 1.76, "Ca–N": 2.49, "Ca–Pt": 3.05}, "neighbours": {"Ca": "2 N at 2.49 Å (180° apart), 4 Co at 3.05 Å and 4 Pt at 3.05 Å", "Co": "2 N at 1.76 Å (180° apart), 8 Ca at 3.05 Å, 4 Pt at 3.51 Å and 2 Co at 3.53 Å", "Pt": "8 Ca at 3.05 Å, 4 Co at 3.51 Å and 2 Pt at 3.53 Å", "N": "2 Co at 1.76 Å (180° apart) and 4 Ca at 2.49 Å [NCo₂Ca₄ octahedron]"}, "shortest_distances_of_other_pairs_Å": {"Ca–Ca": 3.51}, "lowest_mixture_of_other_formulas": [{"formula": "CaCoN", "space_group": "P4_2/mmc", "share_of_atoms": 0.6, "formation_energy_eV_per_atom": -0.709, "structure_is_by_analogy": true}, {"formula": "CaPt", "space_group": "P6_3/mmc", "share_of_atoms": 0.4, "formation_energy_eV_per_atom": -0.971, "structure_is_by_analogy": true}], "energy_above_that_mixture_meV_per_atom": 43}, "notes_on_the_results": {"notes": ["The states at the Fermi level are averaged over about 0.1 eV. Its bands overlap so little that this average may be what gives it most of them, so they and the Sommerfeld coefficient are only rough.", "The formation energy is relative to fcc Ca, ferromagnetic fcc Co (lower in r²SCAN than its usual form), fcc Pt and N₂ molecules.", "It has no gap, as the valence and conduction bands overlap, by at least 0.17 eV.", "With spin–orbit coupling it has no gap, as the valence and conduction bands overlap by at least 0.10 eV. Without it there is none, as they overlap by at least 0.17 eV. The two overlaps come from different k-points, so a change in them needn't all be the coupling's.", "Its bands, in r²SCAN, touch or overlap only slightly, and that functional can close a real gap."]}, "run_times": {"relaxation_and_ground_state": ["The learned potential PET-OMat, first guess at the structure, which DFT may not use (5 atoms): 8 s on 4 vCPUs (AMD EPYC).", "Our DFT code, r²SCAN single point, 27 runs: from 7 s (5 atoms, 350 k-points, light settings) to 37 s (20 atoms, 100 k-points, spin-polarised, light settings) on 4 vCPUs (AMD EPYC), summing to 7.5 min.", "Our DFT code, r²SCAN single point, 3 runs (spin-polarised): from 8 s (20 atoms, 90 k-points, light settings) to 60 s (20 atoms, 360 k-points) on 16 vCPUs (AMD EPYC), summing to 91 s.", "Our DFT code, r²SCAN relaxation, 4 runs (5 atoms): from 18 s (980 k-points, 4 steps) to 30 s (432 k-points, spin-polarised, 5 steps) on 4 vCPUs (AMD EPYC), summing to 89 s.", "Our DFT code, r²SCAN relaxation, 4 runs (spin-polarised): from 13 s (10 atoms, 216 k-points, 5 steps) to 65 s (20 atoms, 360 k-points, 4 steps) on 16 vCPUs (AMD EPYC), summing to 2.3 min.", "Our DFT code, r²SCAN single point with band energies, 4 runs (10 atoms, 720 k-points, spin-polarised): from 18 s (bands at 8 k-points) to 53 s (bands at 739 k-points) on 16 vCPUs (AMD EPYC), summing to 2.1 min.", "Our DFT code, r²SCAN single point with density of states (10 atoms, 126 k-points, 1,008-point k-mesh for the density of states, spin-polarised): 21 s on 16 vCPUs (AMD EPYC).", "Our DFT code, r²SCAN+SOC single point with density of states (10 atoms, 126 k-points, 1,008-point k-mesh for the density of states): 2.8 min on 16 vCPUs (AMD EPYC).", "Our DFT code, r²SCAN+SOC single point with band energies (10 atoms, 126 k-points, bands at 12 k-points): 21 s on 16 vCPUs (AMD EPYC).", "Together these used 3.1 vCPU-hours."]}}